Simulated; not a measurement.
{"formula": "La2Ni3SnGe4", "space_group": "P-4m2", "property": "Mössbauer parameters", "of": {"nucleus": "119Sn"}, "method": {"name": "r²SCAN", "program": "dft", "known_error": "In our tests its isomer shifts missed 27 measured ones by 0.12 mm/s on average, and its splittings were typically a quarter off, and too large for tin(II)."}, "notes": ["The parameters are for atoms at rest. Velocities are for the γ ray of 23.87 keV. The splitting has the sign of eQVzz, for the excited level's tabulated quadrupole moment Q of −132 mb (Stone, IAEA, INDC(NDS)-0833, 2021).", "The isomer shift is against CaSnO₃ or SnO₂, from the density at the nucleus by a straight line that is fitted to the measured shifts of 27 sites. How well it ranks similar crystals hasn't been tested.", "Spin–orbit coupling is left out, which can move the gradients at and beside Sn. In our tests it moved some heavy elements' by next to nothing, and Bi's in Bi₂Se₃ by over half."], "values": {"sites": {"Sn": {"isomer_shift_mm_per_s": 1.71, "quadrupole_splitting_mm_per_s": 0.68, "Vzz_1e21_V_per_m2": -8.17, "asymmetry": 0, "Vzz_axis": "along c"}}}, "structure": {"cell": {"a": 4.236, "c": 10.318}, "sites": [["La", "2g", 0, 0.5, 0.2686], ["Ni", "1a", 0, 0, 0], ["Ni", "2g", 0, 0.5, 0.6127], ["Sn", "1b", 0.5, 0.5, 0], ["Ge", "1c", 0.5, 0.5, 0.5], ["Ge", "1d", 0, 0, 0.5], ["Ge", "2g", 0, 0.5, 0.8407]], "relaxed_in": "r²SCAN", "starting_structure": "a calculated one from the Alexandria database"}, "ground_state": {"method": "r²SCAN", "program": "dft", "energy_above_hull_meV_per_atom": 77, "magnetic_order": "none"}, "notes_on_the_results": {"notes": ["By Löwdin's projections, Sn's valence shell holds 1.23 s and 2.64 p electrons, of which the p orbital along the axis of Vzz holds 0.88 electrons, and the two across it 0.88 each on average. These counts move charge from anions to cations, so they compare only between sites with like neighbours, and to about 0.03 electron. In our tests an imbalance of under 0.2 electron followed the gradient poorly. In a few test crystals an s electron was worth about +3.6 mm/s of shift, and a p electron −0.4."]}, "run_times": {"this_property": ["r²SCAN single point with electric field gradients (10 atoms, 2,250 k-points): 33 s on 16 vCPUs (AMD EPYC).", "r²SCAN single point with electric field gradients (10 atoms, 968 k-points): 1.7 min on 4 vCPUs (Intel Xeon).", "r²SCAN single point (10 atoms, 486 k-points): 1.7 min on 4 vCPUs (Intel Xeon).", "Together these used 22 vCPU-minutes."]}}